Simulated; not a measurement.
{"material": "KNbO₃/BiInO₃ on KNbO₃(001)", "family": "junctions of perovskite oxides", "design": {"substrate": "KNbO3", "face": "001", "first": "KNbO3", "second": "BiInO3"}, "junction": "KNbO₃/BiInO₃ on KNbO₃(001)", "structure": "perovskite", "substrate": "KNbO₃", "face": "(001)", "method": {"program": "dft", "version": "0.2.0 for most permittivities and relaxations of superlattices", "settings": "PAW at 520 eV. Each layer is relaxed in r²SCAN as a strained bulk crystal. Its band edges are those of a dielectric-dependent hybrid, which is PBE0 with its share of exact exchange set once to the inverse of the layer's electronic permittivity in r²SCAN. r²SCAN adds the shifts from a finer k-mesh and from spin–orbit coupling. The potentials at the atoms of an r²SCAN superlattice line up the two layers, whose middles are held while the interfaces relax, and the barriers are the mean of its two interfaces'."}, "check_against_measurements": {"summary": "The barrier for holes was compared with five measured junctions (Schafranek et al., 2011; Treske et al., 2015; Baniecki et al., 2017; Kim et al., 2019; Hoffmann et al., 2026), which are too few for a verdict. Two of the five are photoemission values that their authors think 0.3 and 0.4 eV too small, and two more junctions were left out since laboratories disagree. Its mean error was 0.58 eV in a value, more than the measured values' mean size of 0.34 eV, and 0.43 eV in a change between two junctions, which beats predicting no change (0.73 eV) only through one of the five. Two barriers calculated as 1.1 eV were measured as 0.16 and 0.30 eV, and one calculated as −0.54 eV as 0.15 eV. HSE06, which hadn't been chosen beforehand, did better on the same five, with 0.37 eV in a value and 0.16 eV in a change. The barrier for electrons did worse than predicting no change, with a mean error of 1.2 eV on six junctions, whose values were derived from valence offsets and gaps, or from tunnelling fits that their authors call underestimates (Kim et al., 2017 and 2019; Cho et al., 2021). Alloys and the gaps are unchecked.", "properties": {"barrier for holes": {"bar": "missed, with too few cases, an error in a change of 0.43 eV, against a bar of 0.35 and 0.73 for predicting no change, and an error in a value of 0.58 eV, against a bar of 0.17", "least_change_taken_as_resolved": "0.75 eV"}}, "failed": {"barrier for electrons": "an error in a change of 0.83 eV, against a bar of 0.13 and 0.27 for predicting no change"}}, "warnings": "An alloy is one small ordered cell, the interfaces are undoped, and the atoms don't vibrate. Whether a layer could be grown, or would relax its strain, separate or take another structure, is untested. Each bulk layer keeps a centre of inversion, so a ferroelectric is calculated unpolarised. The superlattice's free planes can polarise. In five junctions with a titanate, barring their moves in the plane changed the r²SCAN line-up by up to 0.05 eV. Relaxed in the DFT code's r²SCAN, eleven alloys' lattice constants lay from 0.1% below to 0.8% above the interpolated ones, so an alloy's strains can be out by that much. Two B cations in equal amounts are in rock-salt order, whose gap may be far from a random alloy's. The layers share an AO plane at one interface and a BO₂ plane at the other, and the barriers are the mean of the two. Those planes leave no charge even where the cations' valences differ, so any electron gas is left out.", "definitions": "The barrier for electrons is the second layer's conduction edge less the first's, and that for holes is the first's valence edge less the second's. Of the four methods, the last is the result, and the only one that the check against measurements speaks of. The substrate only sets the lattice in the plane. Strain is positive under tension, against a lattice that in an alloy is interpolated linearly between calculated ones.", "barriers_from_the_first_layer_into_the_second_eV": {"r²SCAN": {"electrons": 1.812, "holes": -0.577}, "HSE06": {"electrons": 1.812, "holes": -0.794}, "dielectric-dependent hybrid": {"electrons": 1.759, "holes": -0.714}, "that hybrid with spin–orbit coupling": {"electrons": 1.363, "holes": -0.685}}, "calculated_alignment": "staggered (type II)", "layers": [{"material": "KNbO₃", "is_an_ordered_model_of_an_alloy": false, "strains_along_the_cell_vectors_in_the_plane_percent": [0.0, 0.0], "principal_strains_in_the_plane_percent": [0.0, 0.0], "strain_along_the_growth_percent": 0.0, "mean_bonds_A": {"Nb–O": 1.998}, "mean_B_O_B_angles_degrees": {"in the plane": 180.0, "across the plane": 180.0}, "electronic_permittivity_r2scan": 5.73, "share_of_exact_exchange": 0.174, "orbitals_of_the_edges_r2scan": {"valence": {"O 2p": 1.0}, "conduction": {"Nb 4d": 1.0}}, "gap_eV": {"r²SCAN": 1.947, "HSE06": 2.828, "dielectric-dependent hybrid": 2.934, "that hybrid with spin–orbit coupling": 2.889}, "structure_before_relaxing_A": {"symbols": ["O", "O", "O", "O", "O", "O", "O", "O", "O", "O", "O", "O", "Nb", "Nb", "Nb", "Nb", "K", "K", "K", "K"], "cell": [[5.652, 0.0, 0.0], [0.0, 5.652, 0.0], [0.0, 0.0, 7.992]], "positions": [[1.2717, 1.5543, -0.199828], [4.0977, 1.2717, 0.199828], [1.5543, 4.3803, -0.199828], [4.3803, 4.0977, 0.199828], [0.28256, 0.0, 1.998], [2.54344, 2.826, 1.998], [1.2717, 1.5543, 4.195828], [4.0977, 1.2717, 3.796172], [1.5543, 4.3803, 4.195828], [4.3803, 4.0977, 3.796172], [-0.28256, 0.0, 5.994], [3.10856, 2.826, 5.994], [0.0, 0.0, 0.0], [2.826, 2.826, 0.0], [0.0, 0.0, 3.996], [2.826, 2.826, 3.996], [2.826, 0.0, 1.998], [0.0, 2.826, 1.998], [2.826, 0.0, 5.994], [0.0, 2.826, 5.994]]}, "structure_after_relaxing_A": {"symbols": ["O", "O", "O", "O", "O", "O", "O", "O", "O", "O", "O", "O", "Nb", "Nb", "Nb", "Nb", "K", "K", "K", "K"], "cell": [[5.652, 0.0, 0.0], [0.0, 5.652, 0.0], [0.0, 0.0, 7.992261]], "positions": [[1.413109, 1.412932, 7.992041], [4.239109, 1.413068, 0.00022], [1.412891, 4.238932, 7.992041], [4.238891, 4.239068, 0.00022], [-0.000508, -0.000347, 1.998065], [2.826508, 2.825653, 1.998065], [1.413109, 1.412932, 3.99635], [4.239109, 1.413068, 3.99591], [1.412891, 4.238932, 3.99635], [4.238891, 4.239068, 3.99591], [5.652508, 0.000347, 5.994196], [2.825492, 2.826347, 5.994196], [0.0, -0.0, 0.0], [2.826, 2.826, 0.0], [0.0, -0.0, 3.99613], [2.826, 2.826, 3.99613], [2.825328, -0.000307, 1.998065], [0.000672, 2.825693, 1.998065], [2.826672, 0.000307, 5.994196], [-0.000672, 2.826307, 5.994196]]}}, {"material": "BiInO₃", "is_an_ordered_model_of_an_alloy": false, "strains_along_the_cell_vectors_in_the_plane_percent": [-2.42, -2.42], "principal_strains_in_the_plane_percent": [-2.42, -2.42], "strain_along_the_growth_percent": 2.83, "mean_bonds_A": {"In–O": 2.167}, "mean_B_O_B_angles_degrees": {"in the plane": 139.0, "across the plane": 141.1}, "electronic_permittivity_r2scan": 5.74, "share_of_exact_exchange": 0.174, "orbitals_of_the_edges_r2scan": {"valence": {"O 2p": 0.765, "In 4d": 0.007, "Bi 6s": 0.202, "Bi 6p": 0.016}, "conduction": {"O 2s": 0.16, "O 2p": 0.067, "In 5s": 0.259, "In 5p": 0.058, "Bi 6s": 0.02, "Bi 6p": 0.435}}, "gap_eV": {"r²SCAN": 3.182, "HSE06": 3.846, "dielectric-dependent hybrid": 3.98, "that hybrid with spin–orbit coupling": 3.567}, "structure_before_relaxing_A": {"symbols": ["O", "O", "O", "O", "O", "O", "O", "O", "O", "O", "O", "O", "In", "In", "In", "In", "Bi", "Bi", "Bi", "Bi"], "cell": [[5.652, 0.0, 0.0], [0.0, 5.652, 0.0], [0.0, 0.0, 8.312138]], "positions": [[1.2717, 1.5543, -0.207807], [4.0977, 1.2717, 0.207807], [1.5543, 4.3803, -0.207807], [4.3803, 4.0977, 0.207807], [0.282596, 0.0, 2.078035], [2.543404, 2.826, 2.078035], [1.2717, 1.5543, 4.363876], [4.0977, 1.2717, 3.948263], [1.5543, 4.3803, 4.363876], [4.3803, 4.0977, 3.948263], [-0.282596, 0.0, 6.234104], [3.108596, 2.826, 6.234104], [0.0, 0.0, 0.0], [2.826, 2.826, 0.0], [0.0, 0.0, 4.156069], [2.826, 2.826, 4.156069], [2.826, 0.0, 2.078035], [0.0, 2.826, 2.078035], [2.826, 0.0, 6.234104], [0.0, 2.826, 6.234104]]}, "structure_after_relaxing_A": {"symbols": ["O", "O", "O", "O", "O", "O", "O", "O", "O", "O", "O", "O", "In", "In", "In", "In", "Bi", "Bi", "Bi", "Bi"], "cell": [[5.652, 0.0, 0.0], [0.0, 5.652, 0.0], [0.0, 0.0, 8.42313]], "positions": [[1.010521, 1.776816, 7.910106], [3.836521, 1.049184, 0.513023], [1.815479, 4.602816, 7.910106], [4.641479, 3.875184, 0.513023], [0.715866, 0.202802, 2.105782], [2.110134, 3.028802, 2.105782], [1.010521, 1.776816, 4.724588], [3.836521, 1.049184, 3.698542], [1.815479, 4.602816, 4.724588], [4.641479, 3.875184, 3.698542], [4.936134, -0.202802, 6.317347], [3.541866, 2.623198, 6.317347], [0.0, 0.0, 0.0], [2.826, 2.826, 0.0], [-0.0, 0.0, 4.211565], [2.826, 2.826, 4.211565], [2.88968, -0.221261, 2.105782], [-0.06368, 2.604739, 2.105782], [2.76232, 0.221261, 6.317347], [0.06368, 3.047261, 6.317347]]}}], "superlattice": {"thicknesses_A": {"BiInO₃": 23.2, "KNbO₃": 26.0}, "atoms_held": [1, 3, 6, 8, 11, 14, 17, 20, 23, 26, 29, 31, 34, 36, 39, 42, 45, 48, 51, 53, 56, 59, 63, 66, 70, 73, 76, 79, 82, 85, 89, 92, 95, 98, 102, 105, 108, 111, 115, 118], "structure_before_relaxing_A": {"symbols": ["O", "O", "O", "O", "O", "O", "O", "O", "O", "O", "O", "O", "O", "O", "O", "O", "O", "O", "O", "O", "O", "O", "O", "O", "O", "O", "O", "O", "O", "O", "O", "O", "O", "In", "In", "In", "In", "In", "In", "In", "In", "In", "In", "In", "Bi", "Bi", "Bi", "Bi", "Bi", "Bi", "Bi", "Bi", "Bi", "Bi", "Bi", "O", "O", "O", "O", "O", "O", "O", "O", "O", "O", "O", "O", "O", "O", "O", "O", "O", "O", "O", "O", "O", "O", "O", "O", "O", "O", "O", "O", "O", "O", "O", "O", "O", "O", "O", "O", "O", "O", "O", "Nb", "Nb", "Nb", "Nb", "Nb", "Nb", "Nb", "Nb", "Nb", "Nb", "Nb", "Nb", "Nb", "K", "K", "K", "K", "K", "K", "K", "K", "K", "K", "K", "K", "K"], "cell": [[5.652, 0.0, 0.0], [0.0, 5.652, 0.0], [0.0, 0.0, 49.138456]], "positions": [[1.010521, 1.776816, 48.625432], [1.010521, 1.776816, 7.910106], [1.010521, 1.776816, 16.333236], [3.836521, 1.049184, 8.936153], [3.836521, 1.049184, 17.359283], [1.815479, 4.602816, 48.625432], [1.815479, 4.602816, 7.910106], [1.815479, 4.602816, 16.333236], [4.641479, 3.875184, 8.936153], [4.641479, 3.875184, 17.359283], [0.715866, 0.202802, 2.105782], [0.715866, 0.202802, 10.528912], [0.715866, 0.202802, 18.952042], [2.110134, 3.028802, 2.105782], [2.110134, 3.028802, 10.528912], [2.110134, 3.028802, 18.952042], [1.010521, 1.776816, 4.724588], [1.010521, 1.776816, 13.147718], [1.010521, 1.776816, 21.570848], [3.836521, 1.049184, 3.698542], [3.836521, 1.049184, 12.121672], [3.836521, 1.049184, 20.544802], [1.815479, 4.602816, 4.724588], [1.815479, 4.602816, 13.147718], [1.815479, 4.602816, 21.570848], [4.641479, 3.875184, 3.698542], [4.641479, 3.875184, 12.121672], [4.641479, 3.875184, 20.544802], [4.936134, 5.449198, 6.317347], [4.936134, 5.449198, 14.740477], [3.541866, 2.623198, 6.317347], [3.541866, 2.623198, 14.740477], [3.541866, 2.623198, 23.163607], [-0.0, -0.0, 0.0], [-0.0, -0.0, 8.42313], [-0.0, -0.0, 16.84626], [2.826, 2.826, 8.42313], [2.826, 2.826, 16.84626], [-0.0, -0.0, 4.211565], [-0.0, -0.0, 12.634695], [-0.0, -0.0, 21.057825], [2.826, 2.826, 4.211565], [2.826, 2.826, 12.634695], [2.826, 2.826, 21.057825], [2.88968, 5.430739, 2.105782], [2.88968, 5.430739, 10.528912], [2.88968, 5.430739, 18.952042], [5.58832, 2.604739, 2.105782], [5.58832, 2.604739, 10.528912], [5.58832, 2.604739, 18.952042], [2.76232, 0.221261, 6.317347], [2.76232, 0.221261, 14.740477], [0.06368, 3.047261, 6.317347], [0.06368, 3.047261, 14.740477], [0.06368, 3.047261, 23.163607], [1.413109, 1.412932, 25.161453], [1.413109, 1.412932, 33.153714], [1.413109, 1.412932, 41.145975], [4.239109, 1.413068, 25.161893], [4.239109, 1.413068, 33.154154], [4.239109, 1.413068, 41.146415], [4.239109, 1.413068, 0.00022], [1.412891, 4.238932, 25.161453], [1.412891, 4.238932, 33.153714], [1.412891, 4.238932, 41.145975], [4.238891, 4.239068, 25.161893], [4.238891, 4.239068, 33.154154], [4.238891, 4.239068, 41.146415], [4.238891, 4.239068, 0.00022], [5.651492, 5.651653, 27.159738], [5.651492, 5.651653, 35.151999], [5.651492, 5.651653, 43.14426], [2.826508, 2.825653, 27.159738], [2.826508, 2.825653, 35.151999], [2.826508, 2.825653, 43.14426], [1.413109, 1.412932, 29.158023], [1.413109, 1.412932, 37.150284], [1.413109, 1.412932, 45.142545], [4.239109, 1.413068, 29.157583], [4.239109, 1.413068, 37.149844], [4.239109, 1.413068, 45.142105], [1.412891, 4.238932, 29.158023], [1.412891, 4.238932, 37.150284], [1.412891, 4.238932, 45.142545], [4.238891, 4.239068, 29.157583], [4.238891, 4.239068, 37.149844], [4.238891, 4.239068, 45.142105], [0.000508, 0.000347, 23.163608], [0.000508, 0.000347, 31.155869], [0.000508, 0.000347, 39.14813], [0.000508, 0.000347, 47.140391], [2.825492, 2.826347, 31.155869], [2.825492, 2.826347, 39.14813], [2.825492, 2.826347, 47.140391], [-0.0, -0.0, 25.161673], [-0.0, -0.0, 33.153934], [-0.0, -0.0, 41.146195], [2.826, 2.826, 25.161673], [2.826, 2.826, 33.153934], [2.826, 2.826, 41.146195], [2.826, 2.826, 0.0], [-0.0, -0.0, 29.157803], [-0.0, -0.0, 37.150064], [-0.0, -0.0, 45.142325], [2.826, 2.826, 29.157803], [2.826, 2.826, 37.150064], [2.826, 2.826, 45.142325], [2.825328, 5.651693, 27.159738], [2.825328, 5.651693, 35.151999], [2.825328, 5.651693, 43.14426], [0.000672, 2.825693, 27.159738], [0.000672, 2.825693, 35.151999], [0.000672, 2.825693, 43.14426], [2.826672, 0.000307, 23.163608], [2.826672, 0.000307, 31.155869], [2.826672, 0.000307, 39.14813], [2.826672, 0.000307, 47.140391], [5.651328, 2.826307, 31.155869], [5.651328, 2.826307, 39.14813], [5.651328, 2.826307, 47.140391]]}, "structure_after_relaxing_A": {"symbols": ["O", "O", "O", "O", "O", "O", "O", "O", "O", "O", "O", "O", "O", "O", "O", "O", "O", "O", "O", "O", "O", "O", "O", "O", "O", "O", "O", "O", "O", "O", "O", "O", "O", "In", "In", "In", "In", "In", "In", "In", "In", "In", "In", "In", "Bi", "Bi", "Bi", "Bi", "Bi", "Bi", "Bi", "Bi", "Bi", "Bi", "Bi", "O", "O", "O", "O", "O", "O", "O", "O", "O", "O", "O", "O", "O", "O", "O", "O", "O", "O", "O", "O", "O", "O", "O", "O", "O", "O", "O", "O", "O", "O", "O", "O", "O", "O", "O", "O", "O", "O", "O", "Nb", "Nb", "Nb", "Nb", "Nb", "Nb", "Nb", "Nb", "Nb", "Nb", "Nb", "Nb", "Nb", "K", "K", "K", "K", "K", "K", "K", "K", "K", "K", "K", "K", "K"], "cell": [[5.652, 0.0, 0.0], [0.0, 5.652, 0.0], [0.0, 0.0, 49.138456]], "positions": [[1.198184, 1.753661, 49.088733], [1.010521, 1.776816, 7.910106], [0.985239, 1.795501, 16.340824], [3.836521, 1.049184, 8.936153], [3.799668, 1.020718, 17.292946], [1.852331, 4.540652, 49.157636], [1.815479, 4.602816, 7.910106], [1.806957, 4.604191, 16.323988], [4.641479, 3.875184, 8.936153], [4.575343, 3.932665, 17.425715], [0.634403, 0.178152, 2.171167], [0.715866, 0.202802, 10.528912], [0.708999, 0.228716, 18.888108], [2.281042, 3.05326, 2.148212], [2.110134, 3.028802, 10.528912], [2.159828, 3.013995, 18.890745], [1.106019, 1.74233, 4.789027], [1.010521, 1.776816, 13.147718], [0.989917, 1.812159, 21.198458], [4.057343, 1.198727, 3.56141], [3.836521, 1.049184, 12.121672], [3.880496, 1.010342, 20.489686], [1.926808, 4.662738, 4.642855], [1.815479, 4.602816, 13.147718], [1.597251, 4.379484, 21.51521], [4.721531, 3.836598, 3.820148], [4.641479, 3.875184, 12.121672], [4.653692, 3.827887, 20.733576], [4.949283, 5.461306, 6.331314], [4.936134, 5.449198, 14.740477], [3.569141, 2.607649, 6.346729], [3.541866, 2.623198, 14.740477], [2.674081, 2.726017, 23.247497], [0.001503, -0.042475, 0.064417], [0.0, 0.0, 8.42313], [-0.010353, -0.007772, 16.820587], [2.826, 2.826, 8.42313], [2.840274, 2.827795, 16.818381], [0.012658, -0.004039, 4.249801], [0.0, 0.0, 12.634695], [0.010973, -0.001185, 21.021191], [2.874709, 2.806464, 4.238888], [2.826, 2.826, 12.634695], [2.887342, 2.771596, 20.97514], [2.762447, 5.311609, 2.045714], [2.88968, 5.430739, 10.528912], [2.909943, 5.41577, 18.85571], [5.505087, 2.546073, 2.162332], [5.58832, 2.604739, 10.528912], [5.679372, 2.559354, 19.01734], [2.760119, 0.221049, 6.335984], [2.76232, 0.221261, 14.740477], [0.069232, 3.043492, 6.302258], [0.06368, 3.047261, 14.740477], [0.502893, 3.1144, 22.890812], [1.364972, 1.414856, 25.208254], [1.413109, 1.412932, 33.153714], [1.417921, 1.386763, 41.139159], [4.207579, 1.422487, 25.24352], [4.239109, 1.413068, 33.154154], [4.236361, 1.387056, 41.15191], [3.950859, 1.280832, 0.447693], [1.350522, 4.221674, 25.11644], [1.412891, 4.238932, 33.153714], [1.418921, 4.202524, 41.136965], [4.181798, 4.249333, 25.221761], [4.238891, 4.239068, 33.154154], [4.23202, 4.202389, 41.14915], [4.433923, 3.93409, 0.529144], [5.645035, 5.616871, 27.199412], [5.651492, 5.651653, 35.151999], [5.672199, 5.628739, 43.122123], [2.768831, 2.826019, 27.186799], [2.826508, 2.825653, 35.151999], [2.803486, 2.809819, 43.15053], [1.405455, 1.384003, 29.183961], [1.413109, 1.412932, 37.150284], [1.420388, 1.397922, 45.176271], [4.230225, 1.387413, 29.165195], [4.239109, 1.413068, 37.149844], [4.240505, 1.405879, 45.103276], [1.410021, 4.209519, 29.195096], [1.412891, 4.238932, 37.150284], [1.426655, 4.206419, 45.169503], [4.226145, 4.203838, 29.179303], [4.238891, 4.239068, 37.149844], [4.228734, 4.215165, 45.093145], [-0.129633, -0.034889, 23.248578], [-0.010674, -0.012355, 31.171473], [0.000508, 0.000347, 39.14813], [-0.095644, -0.037908, 47.073034], [2.823446, 2.808588, 31.168372], [2.825492, 2.826347, 39.14813], [2.955195, 2.828242, 47.209128], [0.098878, 0.050787, 25.155318], [0.0, 0.0, 33.153934], [0.002124, 0.125933, 41.173373], [2.970699, 2.847704, 25.239322], [2.826, 2.826, 33.153934], [2.824678, 2.945982, 41.108008], [2.743396, 2.788803, -0.031147], [-0.003805, 0.127651, 29.156785], [0.0, 0.0, 37.150064], [-0.003887, 0.1289, 45.193063], [2.819843, 2.952129, 29.197628], [2.826, 2.826, 37.150064], [2.835211, 2.947931, 45.070018], [2.835978, 5.686829, 27.199925], [2.825328, 5.651693, 35.151999], [2.82534, 5.712221, 43.133995], [0.030976, 2.873165, 27.19275], [0.000672, 2.825693, 35.151999], [0.00384, 2.885981, 43.134612], [2.917831, 0.07974, 23.197074], [2.823134, 0.02992, 31.178526], [2.826672, 0.000307, 39.14813], [2.827623, 0.062119, 47.091519], [5.647823, 2.853345, 31.178647], [5.651328, 2.826307, 39.14813], [5.63725, 2.8919, 47.102808]]}}, "run_times": ["r²SCAN relaxation of a strained layer in the DFT code, 4 runs (20 atoms): 16 to 44 s each on 16 vCPUs (AMD EPYC, Intel Xeon).", "r²SCAN bands and permittivity of a strained layer in the DFT code, 2 runs (20 atoms): 78 to 114 s each on 16 vCPUs (Intel Xeon).", "r²SCAN, HSE06, dielectric-dependent hybrid and spin–orbit levels of a strained layer in the DFT code, 2 runs (20 atoms): 92 to 149 s each on 16 vCPUs (AMD EPYC).", "r²SCAN relaxation of the superlattice (120 atoms): 758 s on 16 vCPUs (Intel Xeon)."]}